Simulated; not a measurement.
{"formula": "Cu3(P2O7)2", "space_group": "P2_1/c", "property": "magnetic moments under pressure", "method": {"name": "r²SCAN, from cells of slightly less and more volume with the shape and atoms relaxed, at 0 K", "program": "dft", "known_error": "In our tests of r²SCAN on three strongly magnetic metals, the net moment's fall with pressure was within 12% of the measured one in two of them, but three times too small in YFe₂, and in 29 crystals whose d ln m/d ln V was 1 or more, another meta-GGA found no magnetic order in half, and typically differed by a factor of two in the rest."}, "notes": ["The remaining notes are on the crystal's structure and ground state.", "Without a U, r²SCAN can turn an insulating oxide or halide with moments into a metal.", "r²SCAN can give a metal moments that are too large, or that the real one lacks, and can choose the wrong order."], "caution": "The crystal's structure or ground state is in some doubt; see the notes after the results.", "structure": {"cell": {"a": 6.975, "b": 8.492, "c": 9.28, "beta": 110.31}, "sites": [["Cu", "2a", 0, 0, 0], ["Cu", "4e", 0.1937, 0.1324, 0.5138], ["P", "4e", 0.08, 0.728, 0.7987], ["P", "4e", 0.3921, 0, 0.2923], ["O", "4e", 0.0045, 0.1109, 0.6139], ["O", "4e", 0.0225, 0.2173, 0.8794], ["O", "4e", 0.0923, 0.6059, 0.3534], ["O", "4e", 0.2856, 0.0433, 0.1258], ["O", "4e", 0.3053, 0.6654, 0.8268], ["O", "4e", 0.3623, 0.1257, 0.4012], ["O", "4e", 0.3806, 0.0269, 0.6774]], "relaxed_in": "r²SCAN", "starting_structure": "a calculated one from the Materials Project"}, "values": {"log_moment_slope_with_log_volume": -2.91, "hydrostatic_bulk_modulus_GPa": 35.0}, "ground_state": {"method": "r²SCAN", "program": "dft", "energy_above_hull_meV_per_atom": 57, "magnetic_order": "ferromagnetic"}, "notes_on_the_results": {"notes": ["With 2% less and more volume (steps of 0.02 in ln V), and the shape and atoms relaxed, in the same magnetic order, the pressure changes by +0.76 and −0.64 GPa, which is a bulk modulus of 35.0 GPa. Each 1% of volume changes a by 0.26%, b by 0.57% and c by 0.23%, and the angles too.", "The integral of the spin density's size, which is 0.10 μB per atom, changes by +5.41% when squeezed and by −6.23% when stretched, so d ln m/d ln V is −2.91. The net moment doesn't change.", "The remaining notes are on the crystal's structure and ground state.", "Learned potentials relaxed some other structures of this formula and put them higher, and DFT didn't calculate them, so one may still be lower."]}, "run_times": {"this_property": ["r²SCAN relaxation in a fixed cell, 7 runs (42 atoms, 180 k-points, spin-polarised): from 3.0 min (2 steps) to 9.0 min (7 steps) on 16 vCPUs, summing to 44 min."]}}